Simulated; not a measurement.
{"material": "amorphous Al₆₃Si₃₂B₅ oxynitride with 33% N", "family": "silicate glasses and oxynitrides", "design": {"base": "Al", "second": "B", "second_percent": 5, "third": "Si", "third_percent": 32, "fourth": null, "fourth_percent": 0, "nitrogen": 33}, "nominal_atomic_percent": {"Al": 25.98, "B": 2.06, "N": 19.39, "O": 39.37, "Si": 13.2}, "method": "One cell of this glass, which learned potentials quenched from the melt and DFT then relaxed. One cell's values scatter about the glass's. Springs kept the hot anions from pairing. So fast a quench leaves more disorder than a real glass has, and the composition may really crystallise or unmix. VASP then calculated the cells in r²SCAN+rVV10 at one k-point, without spin. A learned potential proposes how the ions follow a strain or a field, and directions in which it slides are pinned. That can leave one cell's modulus a fifth too high. The moduli are Voigt's averages, an upper bound. Neighbours are counted within 1.32 times the cation's usual distance to its three nearest anions, and their means are over the cations. The mean bond length averages each kind of bond's median. The formation energy is from the elements' crystals and molecules, with no correction. The electrons' responses are plain r²SCAN's. The spectrum is of independent electrons on a finer mesh, with the empty bands raised by HSE06's shift. Tauc's line is fitted where α is 30,000 to 200,000 per cm, and no gap is given where it ends well below the cells' lowest transitions. The index is at 633 nm, from ε∞ in a finite field, with that spectrum's dispersion.", "check_against_measurements": {"summary": "Against measurements on dense films and bulk glasses of oxides and oxynitrides, this method's mean error, and its root-mean-square error in a change, were: density 1% low and 5% (45 cases); Young's modulus 18% low and 21% (29 cases); index 1% high and 3% (34 cases); dielectric constant κ 3% low and 37% (76 cases); Tauc gap 13% low and 23% (31 cases, and 1 with no value). Over amorphous materials of all sorts, they were 1% high and 2% for 50 bond lengths, and 1% high and 13% for 53 coordination numbers. No formation energy or thermal conductivity was compared.", "properties": {"density": {"bar": "met", "least_change_taken_as_resolved": "12%"}, "Young's modulus": {"bar": "missed, with an error in a change of 21% (23% among films), against a bar of 11% and 64% for predicting no change", "least_change_taken_as_resolved": "26%"}, "refractive index": {"bar": "missed, with an error in a change of 4.1% among films, against a bar of 3.5% and 19% for predicting no change", "least_change_taken_as_resolved": "7%"}, "dielectric constant κ": {"bar": "missed, with an error in a change of 37% (45% among films), against a bar of 15% and 90% for predicting no change", "least_change_taken_as_resolved": "45%"}, "Tauc gap": {"bar": "missed, with an error in a change of 23%, against a bar of 9% and 39% for predicting no change", "least_change_taken_as_resolved": "26%"}, "mean bond length": {"bar": "missed, with an error in a change of 2.7% among films, against a bar of 2% and 22% for predicting no change", "least_change_taken_as_resolved": "4%"}, "mean coordination number": {"bar": "missed, with an error in a change of 13% (15% among films), against a bar of 10% and 69% for predicting no change", "least_change_taken_as_resolved": "17%"}}}, "atoms_in_the_cell": {"Al": 25, "B": 2, "N": 19, "O": 38, "Si": 13}, "density_g_per_cm3": 2.792, "youngs_modulus_gpa": 124.094, "mean_coordination": 4.0, "mean_bond_length_angstrom": 1.763, "formation_energy_ev_per_atom": -2.363, "bulk_modulus_gpa": 79.752, "shear_modulus_gpa": 50.011, "failures": [], "structure_from_the_learned_potential": {"cubic_cell_side_angstrom": 10.521, "positions_angstrom": {"Al": [[4.08, 9.657, 1.518], [2.433, 5.176, 0.48], [4.2, 6.712, 2.202], [0.29, 5.705, 9.589], [0.824, 2.422, 5.499], [2.6, 5.925, 8.142], [6.875, 5.55, 2.887], [9.346, 1.292, 0.171], [10.027, 9.273, 0.4], [3.055, 1.316, 3.538], [2.244, 8.453, 9.79], [0.34, 0.302, 8.074], [5.658, 4.463, 0.357], [5.617, 5.38, 7.078], [3.226, 0.099, 8.69], [10.417, 3.835, 1.633], [8.778, 2.731, 7.999], [3.721, 2.836, 9.995], [5.939, 8.195, 7.253], [3.619, 2.974, 7.2], [8.49, 3.585, 5.073], [1.32, 2.978, 9.249], [7.392, 1.138, 5.308], [10.215, 7.806, 3.173], [8.019, 6.578, 5.418]], "B": [[8.128, 5.307, 9.033], [1.951, 8.623, 6.942]], "N": [[3.081, 0.637, 1.865], [0.857, 4.184, 0.063], [10.181, 9.535, 3.946], [1.978, 6.611, 9.826], [9.025, 6.067, 9.871], [6.191, 8.134, 9.067], [5.922, 9.396, 1.142], [2.484, 1.446, 9.781], [6.533, 6.782, 6.394], [9.855, 7.785, 1.372], [6.631, 5.237, 9.271], [8.129, 2.061, 9.547], [2.896, 3.831, 8.613], [4.73, 4.059, 6.223], [1.773, 9.538, 8.135], [3.845, 9.404, 10.002], [6.72, 1.42, 1.365], [10.201, 3.805, 5.685], [8.71, 4.555, 7.91]], "O": [[9.877, 10.324, 9.445], [0.052, 2.142, 8.326], [7.345, 6.619, 1.585], [9.55, 6.456, 6.21], [2.39, 7.372, 7.114], [6.0, 0.331, 9.373], [8.088, 10.087, 5.704], [3.571, 8.269, 2.307], [5.259, 5.91, 3.262], [8.406, 7.768, 4.121], [5.762, 1.203, 5.64], [2.456, 2.966, 5.865], [0.24, 0.719, 6.276], [2.587, 5.835, 2.104], [9.056, 2.632, 1.603], [7.755, 2.39, 3.859], [0.778, 5.295, 7.866], [0.689, 6.583, 3.789], [1.006, 3.953, 2.999], [3.626, 0.179, 4.74], [3.837, 2.88, 3.706], [5.489, 2.796, 9.928], [2.757, 5.213, 4.6], [1.649, 9.127, 5.682], [9.39, 5.211, 1.936], [0.464, 1.415, 0.885], [3.831, 1.153, 7.347], [8.097, 2.346, 6.369], [7.437, 10.158, 3.342], [4.866, 9.437, 6.787], [4.468, 6.213, 8.284], [7.766, 5.076, 4.412], [1.329, 9.557, 0.428], [6.696, 4.013, 1.842], [8.685, 10.315, 1.05], [4.929, 6.298, 0.444], [3.862, 4.087, 0.667], [1.315, 1.181, 4.217]], "Si": [[10.001, 5.06, 6.854], [5.571, 9.386, 10.005], [6.64, 1.638, 10.119], [8.853, 6.457, 1.028], [4.539, 0.294, 6.022], [3.636, 3.899, 4.919], [7.54, 2.635, 2.205], [8.535, 9.395, 4.323], [0.764, 10.283, 4.977], [1.875, 0.648, 0.713], [7.168, 10.323, 1.741], [1.656, 5.386, 3.416], [5.615, 6.603, 9.492]]}}, "structure_relaxed_by_dft": {"cubic_cell_side_angstrom": 10.48, "positions_angstrom": {"Al": [[4.056, 9.616, 1.52], [2.415, 5.159, 0.484], [4.174, 6.687, 2.218], [0.278, 5.688, 9.56], [0.838, 2.434, 5.446], [2.592, 5.89, 8.108], [6.845, 5.527, 2.886], [9.307, 1.285, 0.172], [9.987, 9.236, 0.413], [3.061, 1.34, 3.507], [2.224, 8.414, 9.748], [0.328, 0.29, 8.031], [5.617, 4.446, 0.357], [5.66, 5.332, 7.126], [3.209, 0.09, 8.648], [10.38, 3.794, 1.636], [8.744, 2.716, 7.957], [3.695, 2.817, 9.955], [5.91, 8.162, 7.217], [3.622, 2.967, 7.165], [8.448, 3.573, 5.062], [1.308, 2.987, 9.187], [7.363, 1.116, 5.274], [10.169, 7.766, 3.164], [7.995, 6.559, 5.404]], "B": [[8.082, 5.29, 8.975], [1.943, 8.572, 6.902]], "N": [[3.09, 0.661, 1.839], [0.845, 4.165, 0.067], [10.143, 9.507, 3.915], [1.96, 6.585, 9.794], [8.972, 6.048, 9.82], [6.181, 8.11, 9.035], [5.894, 9.349, 1.147], [2.455, 1.444, 9.725], [6.516, 6.747, 6.38], [9.833, 7.736, 1.361], [6.578, 5.212, 9.192], [8.094, 2.055, 9.507], [2.89, 3.829, 8.574], [4.756, 4.048, 6.215], [1.757, 9.48, 8.099], [3.823, 9.361, 9.967], [6.674, 1.415, 1.359], [10.166, 3.807, 5.646], [8.65, 4.541, 7.843]], "O": [[9.832, 10.276, 9.413], [0.044, 2.129, 8.29], [7.306, 6.595, 1.58], [9.528, 6.468, 6.2], [2.367, 7.314, 7.067], [5.959, 0.337, 9.327], [8.061, 10.024, 5.713], [3.55, 8.244, 2.34], [5.223, 5.859, 3.266], [8.376, 7.732, 4.087], [5.74, 1.189, 5.627], [2.472, 2.961, 5.819], [0.264, 0.724, 6.24], [2.569, 5.814, 2.103], [9.011, 2.61, 1.6], [7.715, 2.386, 3.845], [0.77, 5.25, 7.849], [0.669, 6.538, 3.795], [1.017, 3.911, 3.001], [3.613, 0.178, 4.692], [3.882, 2.886, 3.678], [5.46, 2.796, 9.882], [2.767, 5.205, 4.593], [1.656, 9.085, 5.638], [9.343, 5.169, 1.923], [0.455, 1.421, 0.901], [3.794, 1.146, 7.305], [8.077, 2.317, 6.334], [7.403, 10.142, 3.355], [4.806, 9.387, 6.773], [4.445, 6.214, 8.254], [7.736, 5.061, 4.398], [1.324, 9.525, 0.437], [6.665, 4.006, 1.825], [8.648, 10.27, 1.063], [4.9, 6.273, 0.459], [3.832, 4.063, 0.672], [1.32, 1.192, 4.168]], "Si": [[9.966, 5.052, 6.814], [5.546, 9.351, 9.968], [6.606, 1.637, 10.075], [8.814, 6.425, 1.02], [4.507, 0.286, 5.991], [3.686, 3.91, 4.895], [7.497, 2.625, 2.198], [8.508, 9.357, 4.317], [0.781, 10.248, 4.933], [1.869, 0.658, 0.708], [7.128, 10.281, 1.746], [1.654, 5.356, 3.422], [5.584, 6.594, 9.463]]}}, "run_times": ["melt and quench on the learned potential PET-MAD-S 1.6 (with VASP's single points, to correct its pressure), 6 runs (97 to 102 atoms): 5,715 to 5,979 s each on 4 vCPUs (AMD EPYC).", "r²SCAN+rVV10 relaxation in VASP, 6 runs (97 to 102 atoms): 160 to 428 s each on 16 vCPUs (AMD EPYC, Intel Xeon).", "r²SCAN response to a field in VASP, 4 runs (97 to 102 atoms): 500 to 1,167 s each on 16 vCPUs (AMD EPYC).", "r²SCAN+rVV10 force constants in VASP, 4 runs (97 to 102 atoms): 356 to 577 s each on 16 vCPUs (AMD EPYC).", "r²SCAN+rVV10 elastic constants in VASP, 6 runs (97 to 102 atoms): 394 to 808 s each on 16 vCPUs (AMD EPYC).", "HSE06 levels in VASP, 4 runs (97 to 102 atoms): 73 to 86 s each on 16 vCPUs (AMD EPYC).", "r²SCAN optical spectrum in VASP, 4 runs (97 to 102 atoms): 229 to 522 s each on 16 vCPUs (AMD EPYC, Intel Xeon)."]}